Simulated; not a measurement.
{"step": "CH2CO* → CH2C* + O*", "face": "Co(0001)", "about": "Part of a network of reactions for the thermal atomic layer deposition of Co on itself. The slab was cut from the crystal at rev-vdW-DF2's lattice (a = 2.478, c = 4.003 Å), and is 6.0 Å thick, with its lowest 50% of atoms held. It's a magnet in rev-vdW-DF2, with up to 1.7 μB on an atom, and the learned potentials that proposed its structures take no spin. In rev-vdW-DF2's tests of this slab with Cl, CO and an adatom, a finer k-mesh than the energies' moved an energy of adsorption by up to 0.02 eV (1.2%), a wider cell (where the site was the same) by 0.01 eV (0.7%), and more held layers by 0.02 eV (0.9%), where the percentages are of those energies' mean size. r²SCAN+rVV10 makes the clean slab a stronger magnet than rev-vdW-DF2 does (1.80 μB an atom against 1.67), and can stand apart on it: counted from CH₄ and H₂, it puts a C atom 0.67 eV higher, against at most 0.13 on the pure metals without spin.", "method": "Plane-wave PAW DFT in our DFT code. rev-vdW-DF2 made the structures and vibrations, from starts that learned potentials proposed, and r²SCAN+rVV10, optB88-vdW and RPBE are single points on those structures. optB88-vdW is close kin to rev-vdW-DF2, so their agreement shows little, and RPBE has no dispersion, so it binds large fragments too weakly. A star marks what is adsorbed. Each fragment is alone in its cell on a clean face, where a film that grows is crowded and rough. Energies are electronic, with no zero-point energy unless they say so. The slab is Co64, with its lowest 32 atoms held, in a cell of 0.85 nm² by 22.5 Å, with a dipole correction. Its k-mesh is 2×2 shifted for structures and 3×3 shifted for energies, which are extrapolated from a Gaussian smearing of 0.2 eV. Each energy had a search for lower electronic states. rev-vdW-DF2's also tested for a magnet, and the other methods have spin only where it found one. Wavenumbers are with the slab held still, so by the reduced mass the stretch of a bond to one of its atoms is too low, by up to about half where that atom is much the lighter. Reactants and products are each at their lowest found, and apart, from runs that aren't among those timed here. Free molecules and solids were relaxed in rev-vdW-DF2 too, in cells and meshes of their own, and each method has one cutoff for them and the slab. Atoms count as bonded within 1.22 times the sum of their covalent radii plus 0.1 Å, and hollows of different stacking aren't told apart.", "search": "The learned potential PET-MAD began 18 scans and 40 guesses with the bonds half made, and refined the lowest, which it also tried at 24 other places. Another learned potential climbed from 32 copies of the lowest tops. DFT tried 4 of the lowest paths, and a lower one may exist. Moves between sites and conformers are taken to be faster than the step. One calculator jumped between all these structures, which is the likely cause of any warning on its trajectory's energy.", "known_errors": ["Against 15 barriers of small molecules on Ru, Rh, Ir and NiAl, derived from measurements (three are those of functionals that match molecular beams, one of them RPBE), the mean absolute error was 0.41 eV (46% of the mean size) in rev-vdW-DF2, 0.50 (55%) in r²SCAN+rVV10, 0.35 (39%) in optB88-vdW and 0.16 (18%) in RPBE. On average rev-vdW-DF2 put the 7 from the gas 0.56 eV (77%) too low, the 5 splittings on the surface 0.29 eV (31%) too low and the 3 recombinations 0.28 eV (22%) too high. In rev-vdW-DF2, 29 differences between them of over 0.2 eV (0.87 on average) were 58% off, and 86% had the right sign. So rev-vdW-DF2 missed our pass mark (0.2 eV and 25%, with differences under 50% off and 85% right in sign). RPBE met it. Trends between faces are barely tested. No measured case had a halogen, a precursor or a large ligand, or was on Mo or a silicide.", "A random 162 steps were searched again on PET-MAD alone, about three times as hard and from another seed. In rev-vdW-DF2 its top was over 0.1 eV lower (about 14% of a typical barrier) in 24, and that much higher in 11. Only 10 of the lower ones were converged saddles that lead to the products, and those were at most 0.5 eV lower.", "As a test of the program alone, VASP made r²SCAN+rVV10 single points on the same structures for 1099 steps of smaller fragments without spin. Its barriers differed from our DFT code's by a mean 0.004 eV (0.6% of their mean size), and by at most 0.03."], "outcome": "The top is a saddle that was converged on DFT's forces, with a negative curvature along its mode. DFT relaxations from its two sides gave the structures before and after it. Those could stop at 0.05 eV/Å, so either may be a shelf and no true minimum.", "top_above_the_reactants_eV": {"rev-vdW-DF2": 0.83, "r²SCAN+rVV10": 0.75, "optB88-vdW": 0.8, "RPBE": 0.92, "range": "0.17 eV, 21% of their mean size (0.08 eV without RPBE)"}, "top_above_the_free_molecule_eV": {"rev-vdW-DF2": -0.61, "r²SCAN+rVV10": -0.71, "optB88-vdW": -0.55, "RPBE": 0.55, "range": "1.26 eV, 208% of their mean size (0.16 eV without RPBE)", "signs": "differ, but only by RPBE's"}, "reaction_energy_eV": {"rev-vdW-DF2": -0.74, "r²SCAN+rVV10": -0.65, "optB88-vdW": -0.78, "RPBE": -0.64, "range": "0.14 eV, 20% of their mean size (0.13 eV without RPBE)", "signs": "agree"}, "rates": {"about": "By transition-state theory, at kT/h over the highest in free energy of the top and the two sides, with no tunnelling, diffusion or count of equivalent paths. Where two fragments meet, a constant is per site, and is to be multiplied by both coverages. The adsorbate's atoms vibrate harmonically on a rigid slab, with imaginary modes and those under 50 cm⁻¹ raised to that, which understates the entropy of what is loosely bound.", "°C": [200, 300, 400], "forward": {"rev-vdW-DF2_zero_point_change_to_the_top_eV": -0.03, "rev-vdW-DF2_prefactor_over_the_top_at_300_°C_per_s": "6.7e+12", "log10_rate_constant_per_s": {"rev-vdW-DF2": [4.2, 5.8, 6.9], "r²SCAN+rVV10": [5.1, 6.5, 7.5], "optB88-vdW": [4.6, 6.1, 7.1], "RPBE": [3.3, 5.0, 6.2], "range": [1.8, 1.5, 1.3], "range_without_RPBE": [0.9, 0.7, 0.6]}}, "backward": {"rev-vdW-DF2_zero_point_change_to_the_top_eV": -0.03, "rev-vdW-DF2_prefactor_over_the_top_at_300_°C_per_s": "1.3e+13", "log10_rate_constant_per_s": {"rev-vdW-DF2": [-3.3, -0.4, 1.6], "r²SCAN+rVV10": [-1.5, 1.1, 2.9], "optB88-vdW": [-3.5, -0.5, 1.5], "RPBE": [-3.2, -0.3, 1.7], "range": [2.0, 1.6, 1.4], "range_without_RPBE": [2.0, 1.6, 1.4]}}, "from_the_gas": {"about": "Of an ideal gas that is trapped at every collision, and then either leaves or takes this step, on 15 sites a nm².", "collisions_per_site_and_s_at_10_Pa": [12000.0, 11000.0, 10000.0], "log10_chance_per_collision": {"rev-vdW-DF2": [0.0, -0.1, -0.3], "r²SCAN+rVV10": [0.0, 0.0, -0.1], "optB88-vdW": [0.0, -0.3, -0.6], "RPBE": [-10.6, -9.5, -8.7], "range": [10.6, 9.5, 8.6], "range_without_RPBE": [0.0, 0.3, 0.5]}}}, "in_rev-vdW-DF2": {"apart": {"CH2CO*": "C to 2 Co; C to 3 Co; O to 1 Co", "CH2C*": "C to 3 Co; C to 1 Co", "O*": "O to 3 Co"}, "along_the_path": {"before": {"eV_against_the_top_on_the_structures_mesh": -0.82, "parting_C4–O5_Å": 1.29, "bonded": "C to 2 Co; C to 3 Co; O to 1 Co"}, "top": {"eV_against_the_top_on_the_structures_mesh": 0.0, "parting_C4–O5_Å": 1.78, "bonded": "C to 1 Co; C to 2 Co; O to 3 Co"}, "after": {"eV_against_the_top_on_the_structures_mesh": -1.33, "parting_C4–O5_Å": 2.77, "bonded": "C to 1 Co; C to 3 Co; O to 3 Co"}}, "at_the_top": {"bonds_to_the_slab_Å": {"C1–Co(s)": [2.19], "C4–Co(s)": [1.81, 1.91], "O5–Co(s)": [1.89, 2.02, 2.03]}, "own_bonds_Å": {"C1–H2": 1.09, "C1–H3": 1.09, "C1–C4": 1.38}, "bader_charge_e": -1.07, "bader_charges_e": {"C1": -0.08, "H2": 0.08, "H3": 0.07, "C4": -0.28, "O5": -0.86}, "work_function_eV": {"clean": 5.21, "with_it": 4.91}, "d_band_centre_of_the_bonded_atoms_when_clean_eV": -1.39, "moment_of_the_cell_μB": {"clean": 106.89, "with_it": 105.73}, "largest_move_of_a_slab_atom_Å": 0.15, "wavenumbers_cm-1": "505i 128 192 234 310 362 429 492 608 834 924 1309 1428 3020 3104", "structure_Å": "C1 0.00 0.00 2.25; H2 0.71 -0.63 2.79; H3 -1.00 0.08 2.68; C4 0.46 0.97 1.38; O5 2.24 1.01 1.36; Co(s) -0.13 -0.32 0.09; Co(s) 1.09 2.03 0.05; Co(s) 3.58 1.88 0.11; Co(s) 2.42 -0.33 0.04"}}, "notes": ["No barrier was sought between the gas and its adsorbed state."], "run_times": ["a search for a fragment's poses with the learned potential PET-MAD (69 atoms): 404 s on 16 vCPUs (AMD EPYC).", "a search for a step's saddles with the learned potential PET-MAD (69 atoms): 824 s on 16 vCPUs (Intel Xeon).", "rev-vdW-DF2 search for a saddle and its ends in our DFT code, with the learned potential PET-MAD choosing the steps, 2 runs (69 atoms): 558 to 1,032 s each on 16 vCPUs (AMD EPYC).", "rev-vdW-DF2 relaxation of a slab in our DFT code (64 atoms): 82 s on 16 vCPUs (Intel Xeon).", "rev-vdW-DF2 single point on a slab in our DFT code, with a search for lower electronic states, 3 runs (64 to 69 atoms): 138 to 694 s each on 16 vCPUs (Intel Xeon).", "r²SCAN+rVV10 single point on a slab in our DFT code, with a search for lower electronic states, 2 runs (64 to 69 atoms): 241 to 594 s each on 16 vCPUs (AMD EPYC, Intel Xeon).", "optB88-vdW single point on a slab in our DFT code, with a search for lower electronic states, 2 runs (64 to 69 atoms): 231 to 277 s each on 16 vCPUs (Intel Xeon).", "RPBE single point on a slab in our DFT code, with a search for lower electronic states, 2 runs (64 to 69 atoms): 124 to 503 s each on 16 vCPUs (AMD EPYC, Intel Xeon).", "searches for saddles and their ends with a learned potential, and not DFT (69 atoms): 16 s on one shared H100.", "rev-vdW-DF2 force constants of an adsorbate by finite differences in our DFT code (69 atoms): 744 s on 16 vCPUs (AMD EPYC)."]}